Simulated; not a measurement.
{"formula": "CrMn2FeN", "space_group": "P4/mmm", "property": "optical response and colour of a metal", "method": {"name": "r²SCAN", "program": "dft", "known_error": "In our tests on 21 metals, its reflectance near 633 nm missed the measured one by 4 percentage points in the median, but by 19 to 28 in copper, TiN and AuAl₂, and in an earlier test by 38 in VN."}, "notes": ["The spectrum is that of independent particles, without local fields or spin–orbit coupling. The free electrons' damping isn't calculated, but taken as 0.1 eV. The transitions between bands are smeared by 0.1 eV, and their lifetimes, which would smooth peaks and dips, are left out.", "A reflectance is a flat surface's at normal incidence, and the colour is that of its mirror reflection in daylight. They and ε are means over polarisations. The film is free-standing and has that mean ε, and the sunlight is AM1.5G. The sphere is far smaller than the wavelength, and a value for a range is a mean over photon energy. The dip is the lowest clear local minimum from 390 to 750 nm, and its place is only rough.", "These are the figures of the magnetic order that is given, and can change much with that order. The plasma energy and colour can be far off if the moments are false.", "The lowest plasmon is taken as the first energy at which ε₁ rises through zero with an ε₂ under 2, or under 5 if that zero is sharp. The strongest peak of energy loss can lie far higher. Over 8 eV ε₁ often grazes zero, so the plasmon can be many eV wide, and another zero could have counted. Its energy hasn't been tested against measurement.", "The remaining notes are on the crystal's structure and ground state.", "r²SCAN can give a metal moments that are too large, or that the real one lacks, and can choose the wrong order.", "r²SCAN puts the magnetic metals Cr, Fe and Co too low in energy beside many of their compounds, so this crystal's energy above the hull may be too high."], "values": {"unscreened_plasma_energy_of_free_electrons_eV": 3.57, "least_unscreened_plasma_energy_over_polarisations_eV": 3.31, "polarisation_of_plasmon_and_onset": "across c", "lowest_plasmon_eV": 12.36, "interband_onset_eV": null, "reflectance_percent": {"450 nm": 46, "550 nm": 49, "633 nm": 47, "650 nm": 46}, "permittivity_at_633_nm": {"ε1": 6.0, "ε2": 17}, "dip_in_reflectance": {"wavelength_nm": 670, "reflectance_percent": 45}, "interband_ε2": {"0.5 eV": 41, "0.75 eV": 26, "1 eV": 27, "1.25 eV": 23, "1.5 eV": 18, "2 eV": 18, "3 eV": 13, "5 eV": 7.4}, "colour_CIELAB": {"L*": 75, "a*": 0, "b*": 3, "C*": 3}, "sunlight_absorbed_by_an_opaque_piece_percent": 48, "daylight_through_a_10_nm_film_percent": 27, "width_of_hyperbolic_range_eV": 0.0, "absorption_of_a_small_sphere_in_water_um2_per_um3": {"400 to 700 nm": 15, "700 to 1350 nm": 6.7}, "mean_interband_ε2_from_800_to_2500_nm": 25}, "structure": {"cell": {"a": 3.949, "c": 3.868}, "sites": [["Cr", "1a", 0, 0, 0], ["Mn", "2e", 0, 0.5, 0.5], ["Fe", "1c", 0.5, 0.5, 0], ["N", "1b", 0, 0, 0.5]], "relaxed_in": "r²SCAN", "starting_structure": "a calculated one from the Alexandria database"}, "ground_state": {"method": "r²SCAN", "program": "dft", "energy_above_hull_meV_per_atom": 136, "magnetic_order": "ferrimagnetic"}, "notes_on_the_results": {"notes": ["The free electrons' plasma energy is 3.57 eV (3.7 across c and 3.3 along c). The plasmon is given for light polarised across c, where the crystal conducts best. That polarisation's ε₁ first rises through zero at 1.04 eV, but with an ε₂ of 25 that is too damped to count as a plasmon. The lowest zero that is sharp, or has little loss, is the plasmon at 12.36 eV.", "For light polarised across c, the ε₂ of the transitions between bands is already over 1 at 0.3 eV, the lowest energy that is looked at, so no onset is given. A clear window, in which it stays under 1 just above the plasmon, is looked for only where the plasmon lies under 5 eV.", "The absorption of a small sphere of it in water has no strong, clear peak between 0.5 and 5 eV, but rises to 60 μm² per μm³ by 5 eV. The sphere's plasmon needs ε₁ near −3.5 and a small ε₂.", "From 4.48 eV to 5.43 eV, ε₁ is negative for one polarisation and positive for another, and that is the widest of several such stretches. But to count as hyperbolic it has to be larger in size than ε₂ in both, and no such range is 0.05 eV wide. Within that stretch it comes nearest at 4.80 eV, where ε is −0.66 + 7.8i across c and 0.73 + 8.2i along c."]}, "run_times": {"this_property": ["r²SCAN single point with independent-particle optics (5 atoms, 1,458 k-points, 78 bands, k·p interpolation between the k-points, spin-polarised): 1.7 min on 4 vCPUs (AMD EPYC)."]}}